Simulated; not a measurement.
{"formula": "Nb5Cu4Si4", "space_group": "I4/m", "property": "optical response and colour of a metal", "method": {"name": "r²SCAN", "program": "dft", "known_error": "In our tests on 21 metals, its reflectance near 633 nm missed the measured one by 4 percentage points in the median, but by 19 to 28 in copper, TiN and AuAl₂, and in an earlier test by 38 in VN."}, "notes": ["The spectrum is that of independent particles, without local fields or spin–orbit coupling. The free electrons' damping isn't calculated, but taken as 0.1 eV. The transitions between bands are smeared by 0.1 eV, and their lifetimes, which would smooth peaks and dips, are left out.", "A reflectance is a flat surface's at normal incidence, and the colour is that of its mirror reflection in daylight. They and ε are means over polarisations. The film is free-standing and has that mean ε, and the sunlight is AM1.5G. The sphere is far smaller than the wavelength, and a value for a range is a mean over photon energy.", "r²SCAN puts the filled d bands of Cu too high, so any transitions from them begin too low, in a true metal by some tenths of an eV.", "The lowest plasmon is taken as the first energy at which ε₁ rises through zero with an ε₂ under 2, or under 5 if that zero is sharp. The strongest peak of energy loss can lie far higher. Over 8 eV ε₁ often grazes zero, so the plasmon can be many eV wide, and another zero could have counted. Its energy hasn't been tested against measurement."], "values": {"unscreened_plasma_energy_of_free_electrons_eV": 2.53, "least_unscreened_plasma_energy_over_polarisations_eV": 2.38, "polarisation_of_plasmon_and_onset": "along c", "lowest_plasmon_eV": 19.61, "interband_onset_eV": null, "reflectance_percent": {"450 nm": 48, "550 nm": 50, "633 nm": 52, "650 nm": 52}, "permittivity_at_633_nm": {"ε1": 3.5, "ε2": 21}, "interband_ε2": {"0.5 eV": 53, "0.75 eV": 42, "1 eV": 37, "1.25 eV": 35, "1.5 eV": 28, "2 eV": 20, "3 eV": 16, "5 eV": 11}, "colour_CIELAB": {"L*": 76, "a*": 1, "b*": 2, "C*": 2}, "sunlight_absorbed_by_an_opaque_piece_percent": 45, "daylight_through_a_10_nm_film_percent": 23, "width_of_hyperbolic_range_eV": 0.0, "absorption_of_a_small_sphere_in_water_um2_per_um3": {"400 to 700 nm": 13, "700 to 1350 nm": 4.4}, "mean_interband_ε2_from_800_to_2500_nm": 38}, "structure": {"cell": {"a": 10.178, "c": 3.592}, "sites": [["Nb", "2a", 0, 0, 0], ["Nb", "8h", 0.3042, 0.3703, 0], ["Cu", "8h", 0.1035, 0.581, 0], ["Si", "8h", 0.0586, 0.2536, 0]], "relaxed_in": "r²SCAN", "starting_structure": "a measured one from the Crystallography Open Database"}, "ground_state": {"method": "r²SCAN", "program": "dft", "energy_above_hull_meV_per_atom": 0, "magnetic_order": "none"}, "notes_on_the_results": {"notes": ["The free electrons' plasma energy is 2.53 eV (2.4 across c and 2.8 along c). The plasmon is given for light polarised along c, where the crystal conducts best. That polarisation's ε₁ first rises through zero at 0.46 eV, but with an ε₂ of 38 that is too damped to count as a plasmon. The lowest zero that is sharp, or has little loss, is the plasmon at 19.61 eV.", "For light polarised along c, the ε₂ of the transitions between bands is already over 1 at 0.3 eV, the lowest energy that is looked at, so no onset is given. A clear window, in which it stays under 1 just above the plasmon, is looked for only where the plasmon lies under 5 eV.", "The absorption of a small sphere of it in water has no strong, clear peak between 0.5 and 5 eV, but rises to 42 μm² per μm³ by 5 eV. The sphere's plasmon needs ε₁ near −3.5 and a small ε₂.", "From 5.24 eV to 6.14 eV, ε₁ is negative for one polarisation and positive for another, and that is the widest of several such stretches. But to count as hyperbolic it has to be larger in size than ε₂ in both, and no such range is 0.05 eV wide. Within that stretch it comes nearest at 5.78 eV, where ε is 0.81 + 10i across c and −0.90 + 11i along c."]}, "run_times": {"this_property": ["r²SCAN single point with independent-particle optics (13 atoms, 324 k-points, 83 empty bands): 45 min on 4 vCPUs (AMD EPYC)."]}}